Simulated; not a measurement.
{"material": "amorphous SiO₂/largely crystalline HfO₂ with an oxide layer of 50% B and 50% Ra", "family": "dipole layers between amorphous silica and largely crystalline hafnia", "design": {"dopant": "Ra", "codopant": "B", "share": 50}, "added_cations_1e14_per_cm2": {"B": 3.63, "Ra": 3.63}, "method": "Learned potentials made this structure. NEP89 quenched the two films, and PET-MAD relaxed them, and then, with every mass set to 25 u, melted the middle of the stack at 5000 K, held it at 3200 K for 4.5 ps, cooled it to 1400 K in 9 ps and then to 100 K, and relaxed it. r²SCAN at 500 eV (PAW, Γ point, dipole correction) then relaxed it for up to 12 steps, towards 0.12 eV/Å. Atoms tagged 0 stayed where the potentials put them, and those tagged 2 moved as one body. The undoped stacks' and crystalline oxides' values were calculated beforehand in the DFT code, with the same PAW files. A threshold shift is the vacuum step of a blank, which is the same stack with a layer of HfO₂, less this stack's.", "check_against_measurements": "This method missed its check: for six elements, differences between mean shifts were 0.32 V off, where 0.25 was allowed and predicting no change gives 0.44. That supports a large change's direction, and not its size. The other quantities are unchecked. No measured shift was compared for B. No measured shift was compared for Ra.", "limits": "There is no silicon channel, gate metal or fixed charge, and the layer was put at the interface by hand. The potentials have no explicit long-range electrostatics. PET-MAD's energies favour large dipoles more than r²SCAN's do, so it probably exaggerates differences between layers. The slab's free faces can set its gap. The melt's height is fixed by an assumed volume for each oxide, which the added thickness mostly repeats.", "note": "This is one small glass. Its step scatters from glass to glass by 0.6 to 1.2 V, depending on the layer, so only the mean of many is a prediction. A state's shares are as the DFT code divides it among the atoms, and another division would give other shares.", "zero_of_the_shifts": "The blank only adds HfO₂ to HfO₂, which should shift nothing, yet its vacuum step lies 0.26 ± 0.05 V from that of the stack with no layer, for an unknown cause. So the zero of these shifts is unsure by about that much, and those from the blank were mostly more negative than the measured ones.", "threshold_shift_of_all_cells_V": {"mean": -0.933, "standard_error": 0.08, "cells": 128, "mean_from_the_stack_with_no_layer": -0.669}, "r2SCAN": {"vacuum_step_hafnia_less_silica_eV": -0.413, "slab_gap_eV": 4.184, "highest_filled_state_shares": {"O": 0.88, "Si": 0.0, "Hf": 0.03, "B": 0.02, "Ra": 0.06}, "lowest_empty_state_shares": {"O": 0.63, "Si": 0.12, "Hf": 0.03, "B": 0.02, "Ra": 0.2}, "threshold_shift_V": -0.69, "largest_force_left_eV_per_angstrom": 0.107, "dopants": {"B": {"effective_coordination_number": 2.93, "oxygen_bond_angstrom": 1.373, "share_of_its_oxygens_on_Si": 0.27, "share_of_its_oxygens_on_Hf": 0.45}, "Ra": {"effective_coordination_number": 5.23, "oxygen_bond_angstrom": 2.798, "share_of_its_oxygens_on_Si": 0.35, "share_of_its_oxygens_on_Hf": 0.65}}, "Si_O_Si_bridges": 45, "oxygens_on_one_Si": 6, "O_O_bonds": 0}, "structure_from_the_learned_potentials": {"cell_angstrom": [10.5, 10.5, 29.0], "elements": "O Si O Si O O Si Si O Si O Si O O O O Si O O O O Si Si O O O Si O O O O O Si O O O O Si O O O O Si O O Si Si Si O O O Si O O Si O O O O O O Si Si O O O O O Si Si Si Si O O O O O Hf O Hf O Hf O O O O Hf O O O Hf O O O Hf Hf O O O O O Hf O O O Hf O O O O O Hf Hf Hf Hf Hf Hf O O Hf O O O O Hf Hf O Hf O O Hf O Hf O O O O Hf Hf Hf O O O O B O O O Ra O Ra Ra O B B O Ra B O O O O", "tags": "110001111000001110101000011001101010100010010100000011001001111111111100121211121111221212211211111221221222122112122122212212122222111122121211111111111111111111", "positions_angstrom": [[3.707, 9.489, 14.685], [6.843, 2.317, 11.078], [5.775, 4.204, 5.336], [0.482, 7.724, 5.98], [7.397, 4.171, 7.346], [2.717, 3.722, 9.798], [5.724, 10.054, 10.875], [2.749, 8.746, 13.61], [6.608, 3.686, 11.991], [7.151, 4.893, 5.9], [1.87, 5.605, 8.215], [2.647, 4.184, 8.226], [4.549, 8.046, 6.238], [10.038, 4.964, 7.211], [6.912, 2.572, 9.474], [6.952, 5.306, 10.137], [6.3, 6.656, 9.585], [0.224, 9.252, 5.435], [7.557, 7.696, 9.555], [6.677, 8.81, 7.35], [5.784, 1.114, 11.47], [1.114, 0.074, 5.888], [10.056, 5.0, 5.58], [2.691, 8.866, 8.141], [0.391, 0.531, 7.256], [1.062, 4.887, 11.657], [2.578, 4.173, 11.368], [0.072, 7.45, 7.555], [1.223, 1.496, 5.107], [10.13, 5.937, 9.705], [0.348, 1.295, 11.878], [8.544, 4.627, 5.076], [2.799, 9.128, 9.726], [0.797, 4.043, 5.1], [2.813, 3.148, 12.529], [3.434, 2.932, 5.391], [6.766, 10.144, 9.634], [5.918, 7.465, 6.869], [4.088, 4.281, 7.49], [10.306, 6.548, 5.098], [1.858, 7.732, 14.466], [8.363, 1.619, 7.441], [0.286, 5.98, 8.236], [9.964, 3.399, 10.332], [2.669, 10.062, 5.941], [7.271, 5.175, 11.718], [9.507, 0.617, 8.064], [7.537, 9.067, 8.696], [5.611, 6.534, 8.161], [2.092, 7.518, 5.928], [8.942, 9.605, 8.168], [4.738, 3.371, 6.294], [8.309, 1.805, 11.622], [9.801, 1.0, 9.576], [7.131, 2.637, 7.831], [1.788, 3.089, 7.353], [8.899, 5.137, 11.968], [5.706, 2.26, 7.064], [6.842, 6.506, 5.932], [6.69, 6.535, 12.424], [4.211, 9.783, 10.307], [9.736, 1.905, 10.855], [3.736, 7.022, 11.311], [5.099, 7.2, 10.488], [3.542, 5.467, 11.614], [2.56, 7.667, 10.404], [1.982, 9.952, 12.816], [1.569, 10.058, 10.242], [0.863, 10.232, 11.689], [10.126, 4.889, 10.918], [1.808, 2.898, 5.716], [3.081, 8.616, 6.576], [1.633, 9.26, 16.718], [2.074, 9.025, 23.92], [0.515, 3.49, 19.046], [5.574, 9.022, 23.916], [5.426, 7.791, 19.855], [0.346, 6.456, 19.684], [4.278, 5.368, 17.998], [3.825, 2.625, 23.482], [10.211, 3.491, 16.524], [3.977, 1.291, 19.746], [5.664, 0.061, 20.274], [5.551, 5.259, 20.201], [3.827, 4.095, 22.092], [7.326, 4.093, 22.101], [5.766, 3.941, 18.239], [2.083, 6.582, 23.865], [3.861, 10.266, 18.443], [0.324, 4.098, 22.104], [7.324, 2.62, 23.487], [7.144, 0.212, 18.037], [3.299, 2.603, 18.47], [9.074, 6.581, 23.872], [3.891, 6.495, 19.736], [0.061, 1.683, 19.862], [5.742, 2.503, 19.58], [8.304, 8.103, 12.955], [2.096, 5.635, 20.247], [2.078, 3.773, 23.912], [7.328, 1.368, 21.901], [5.843, 9.252, 18.454], [3.832, 6.623, 21.906], [0.316, 1.372, 21.906], [9.06, 5.624, 20.254], [5.577, 5.212, 22.389], [0.322, 9.343, 22.107], [7.327, 6.621, 21.91], [3.572, 6.25, 15.898], [3.823, 9.343, 22.1], [9.072, 3.772, 23.92], [9.204, 4.148, 18.095], [1.622, 2.79, 17.322], [3.826, 7.874, 23.493], [3.342, 8.228, 16.276], [0.324, 7.876, 23.5], [9.074, 5.213, 22.396], [2.037, 0.458, 20.273], [5.575, 1.329, 23.852], [7.324, 7.873, 23.496], [3.823, 1.368, 21.901], [8.75, 2.702, 19.547], [7.326, 9.34, 22.102], [5.576, 6.579, 23.866], [1.857, 9.595, 18.621], [0.323, 2.625, 23.49], [0.729, 0.93, 18.115], [5.575, 10.457, 22.383], [0.326, 6.624, 21.915], [9.072, 9.024, 23.924], [2.073, 10.46, 22.389], [5.572, 3.771, 23.913], [7.2, 6.582, 19.779], [2.97, 7.748, 18.429], [2.22, 4.72, 17.01], [9.128, 0.245, 20.261], [2.072, 1.333, 23.857], [9.072, 10.46, 22.39], [7.39, 1.212, 19.703], [2.077, 5.214, 22.39], [1.946, 2.332, 15.453], [9.07, 1.33, 23.863], [7.322, 5.249, 18.256], [7.617, 8.104, 18.638], [7.086, 7.901, 12.419], [9.523, 9.641, 14.258], [7.51, 3.008, 17.241], [10.132, 5.991, 17.871], [1.466, 5.096, 14.504], [6.312, 8.984, 11.977], [9.612, 1.66, 14.725], [4.17, 1.642, 14.29], [10.061, 9.287, 11.92], [9.305, 9.07, 13.083], [3.356, 5.422, 16.952], [5.231, 8.539, 16.758], [9.409, 8.387, 16.736], [6.69, 2.706, 16.132], [0.411, 8.368, 19.289], [3.754, 7.887, 12.658], [7.059, 2.114, 15.008], [5.371, 3.146, 16.397]]}, "structure_after_r2SCAN": {"cell_angstrom": [10.5, 10.5, 29.0], "elements": "O Si O Si O O Si Si O Si O Si O O O O Si O O O O Si Si O O O Si O O O O O Si O O O O Si O O O O Si O O Si Si Si O O O Si O O Si O O O O O O Si Si O O O O O Si Si Si Si O O O O O Hf O Hf O Hf O O O O Hf O O O Hf O O O Hf Hf O O O O O Hf O O O Hf O O O O O Hf Hf Hf Hf Hf Hf O O Hf O O O O Hf Hf O Hf O O Hf O Hf O O O O Hf Hf Hf O O O O B O O O Ra O Ra Ra O B B O Ra B O O O O", "tags": "110001111000001110101000011001101010100010010100000011001001111111111100121211121111221212211211111221221222122112122122212212122222111122121211111111111111111111", "positions_angstrom": [[3.932, 9.497, 14.717], [6.897, 2.316, 11.08], [5.775, 4.204, 5.336], [0.482, 7.724, 5.98], [7.397, 4.171, 7.346], [2.734, 3.734, 9.792], [5.767, 10.06, 10.889], [2.904, 8.757, 13.713], [6.661, 3.692, 11.973], [7.151, 4.893, 5.9], [1.87, 5.605, 8.215], [2.647, 4.184, 8.226], [4.549, 8.046, 6.238], [10.038, 4.964, 7.211], [6.934, 2.574, 9.468], [7.001, 5.307, 10.124], [6.334, 6.65, 9.58], [0.224, 9.252, 5.435], [7.593, 7.682, 9.517], [6.677, 8.81, 7.35], [5.833, 1.119, 11.476], [1.114, 0.074, 5.888], [10.056, 5.0, 5.58], [2.691, 8.866, 8.141], [0.391, 0.531, 7.256], [1.143, 4.939, 11.682], [2.636, 4.179, 11.377], [0.072, 7.45, 7.555], [1.223, 1.496, 5.107], [10.151, 5.904, 9.707], [0.4, 1.244, 11.917], [8.544, 4.627, 5.076], [2.842, 9.11, 9.743], [0.797, 4.043, 5.1], [2.892, 3.155, 12.529], [3.434, 2.932, 5.391], [6.789, 10.148, 9.63], [5.918, 7.465, 6.869], [4.088, 4.281, 7.49], [10.306, 6.548, 5.098], [2.041, 7.785, 14.638], [8.363, 1.619, 7.441], [0.286, 5.98, 8.236], [10.105, 3.364, 10.385], [2.669, 10.062, 5.941], [7.332, 5.179, 11.708], [9.507, 0.617, 8.064], [7.537, 9.067, 8.696], [5.611, 6.534, 8.161], [2.092, 7.518, 5.928], [8.942, 9.605, 8.168], [4.738, 3.371, 6.294], [8.367, 1.805, 11.603], [9.839, 0.999, 9.564], [7.131, 2.637, 7.831], [1.788, 3.089, 7.353], [8.957, 5.112, 11.95], [5.706, 2.26, 7.064], [6.842, 6.506, 5.932], [6.776, 6.545, 12.417], [4.264, 9.768, 10.296], [9.817, 1.866, 10.877], [3.805, 7.011, 11.329], [5.168, 7.21, 10.506], [3.642, 5.448, 11.595], [2.639, 7.636, 10.395], [2.129, 9.94, 12.876], [1.624, 10.02, 10.305], [0.97, 10.194, 11.787], [10.214, 4.872, 10.941], [1.808, 2.898, 5.716], [3.081, 8.616, 6.576], [1.888, 9.4, 16.91], [2.247, 9.216, 24.151], [0.658, 3.604, 19.208], [5.747, 9.214, 24.147], [5.596, 7.928, 20.066], [0.512, 6.597, 19.886], [4.404, 5.464, 18.232], [3.998, 2.817, 23.714], [10.361, 3.585, 16.662], [4.141, 1.444, 19.965], [5.845, 0.21, 20.506], [5.72, 5.407, 20.427], [4.0, 4.286, 22.323], [7.499, 4.285, 22.332], [5.942, 4.085, 18.398], [2.256, 6.774, 24.096], [4.049, 10.396, 18.706], [0.497, 4.289, 22.335], [7.496, 2.812, 23.718], [7.332, 0.343, 18.264], [3.403, 2.676, 18.671], [9.246, 6.772, 24.103], [4.063, 6.626, 19.946], [0.242, 1.808, 20.053], [5.901, 2.639, 19.728], [8.353, 8.15, 12.991], [2.267, 5.79, 20.48], [2.251, 3.965, 24.143], [7.501, 1.56, 22.132], [6.021, 9.381, 18.67], [4.005, 6.815, 22.137], [0.49, 1.563, 22.137], [9.231, 5.814, 20.508], [5.75, 5.404, 22.62], [0.495, 9.535, 22.338], [7.5, 6.813, 22.141], [3.789, 6.342, 16.108], [3.996, 9.535, 22.331], [9.245, 3.964, 24.151], [9.377, 4.269, 18.221], [1.761, 2.868, 17.456], [3.998, 8.066, 23.724], [3.531, 8.328, 16.405], [0.497, 8.068, 23.731], [9.247, 5.405, 22.627], [2.196, 0.599, 20.492], [5.748, 1.521, 24.083], [7.497, 8.065, 23.728], [3.996, 1.56, 22.132], [8.902, 2.809, 19.649], [7.499, 9.532, 22.333], [5.749, 6.771, 24.097], [2.066, 9.722, 18.821], [0.496, 2.817, 23.721], [0.882, 1.016, 18.314], [5.748, 10.648, 22.614], [0.499, 6.816, 22.146], [9.245, 9.216, 24.155], [2.246, 10.652, 22.62], [5.745, 3.963, 24.144], [7.378, 6.716, 19.996], [3.165, 7.865, 18.622], [2.402, 4.783, 17.141], [9.297, 0.411, 20.509], [2.245, 1.525, 24.088], [9.246, 10.652, 22.621], [7.557, 1.351, 19.927], [2.25, 5.405, 22.621], [2.102, 2.387, 15.611], [9.243, 1.522, 24.094], [7.499, 5.375, 18.494], [7.774, 8.217, 18.83], [7.156, 7.922, 12.44], [9.564, 9.695, 14.329], [7.632, 3.223, 17.309], [10.28, 6.124, 18.095], [1.804, 5.069, 14.586], [6.366, 8.989, 11.974], [9.692, 1.788, 14.812], [4.359, 1.72, 14.399], [10.194, 9.226, 12.031], [9.377, 9.088, 13.172], [3.522, 5.511, 17.15], [5.377, 8.731, 16.956], [9.616, 8.635, 16.987], [6.773, 2.925, 16.229], [0.611, 8.503, 19.491], [3.807, 7.849, 12.687], [7.112, 2.323, 15.093], [5.462, 3.345, 16.544]]}, "run_times": ["melt and quench of 2 cells with the learned potential PET-MAD, 64 runs (162 atoms): 3,363 to 5,382 s each on 4 vCPUs (AMD EPYC).", "r²SCAN relaxation, 128 runs (162 atoms): 277 to 1,927 s each on 16 vCPUs (AMD EPYC, Intel Xeon).", "HSE06 single point, 4 runs (162 atoms): 402 to 919 s each on 16 vCPUs (AMD EPYC, Intel Xeon)."]}